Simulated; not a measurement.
{"formula": "CaNbO4", "space_group": "P-1", "property": "dielectric response", "method": {"name": "r²SCAN perturbation theory, at 0 K", "program": "dft", "known_error": "In our tests against measurements, in r²SCAN, electronic permittivities under 5, in transition metals' compounds, were typically 10% off (4 crystals), and static ones under 20 were 4% off (85, mostly measured at room temperature)."}, "notes": ["The indices and the reflectance, at normal incidence, hold well below the gap and above the vibrations, and the polarisability is by Clausius and Mossotti's relation. A single permittivity is a mean over directions, and the single index and the reflectance follow from the mean electronic permittivity. The principal indices are listed lowest first, and the birefringence is their spread.", "Tensors have x along a and y in the plane of a and b, and a Born tensor is that of the atom at its site's listed position, with a row for each direction of the field. An element's sites are numbered in the structure's order.", "The listed frequencies are harmonic, at Γ and transverse, with each degenerate set given once. Stability away from Γ wasn't calculated.", "The remaining notes are on the crystal's structure and ground state.", "In a wide-gap oxide of Ti, V, Nb, Ta, Mo or W, the gap in r²SCAN is typically 0 to 15% below the measured edge of absorption, by our tests."], "values": {"static_permittivity": 10.7, "electronic_permittivity": 3.76, "ionic_permittivity": 6.95, "refractive_index": 1.94, "principal_refractive_indices": [1.811, 1.952, 2.048], "birefringence": 0.237, "reflectance_below_the_gap": 0.102, "electronic_polarisability_Å3_per_formula_unit": 9.69, "static_permittivity_tensor": [[12.7, -1.33, -0.18], [-1.33, 9.61, 0.29], [-0.18, 0.29, 9.82]], "electronic_permittivity_tensor": [[3.77, -0.14, 0.04], [-0.14, 3.34, 0.13], [0.04, 0.13, 4.17]], "born_charges_e": [{"site": "Ca", "mean": 2.55, "tensor": [[2.35, -0.07, 0.11], [-0.21, 2.83, -0.07], [0.25, -0.03, 2.47]]}, {"site": "Nb", "mean": 5.33, "tensor": [[6.05, -0.3, 0.15], [-0.23, 4.21, 0.04], [-0.35, 0.43, 5.74]]}, {"site": "O1", "mean": -2.29, "tensor": [[-2.95, -0.48, 0.93], [-0.38, -2.09, -0.23], [1.01, -0.16, -1.83]]}, {"site": "O2", "mean": -1.99, "tensor": [[-1.43, 0.71, -0.65], [0.7, -1.65, 0.83], [-0.69, 0.84, -2.88]]}, {"site": "O3", "mean": -1.25, "tensor": [[-0.98, 0.6, 0.34], [0.56, -1.23, -0.48], [0.69, -0.94, -1.55]]}, {"site": "O4", "mean": -2.36, "tensor": [[-3.05, -0.45, -0.89], [-0.44, -2.07, -0.08], [-0.92, -0.14, -1.95]]}], "infrared_active_frequencies_cm-1": [125, 159, 184, 222, 241, 275, 319, 352, 355, 418, 467, 490, 535, 663, 792], "permittivity_that_each_adds": [0.2, 0.46, 0.09, 0.44, 0.6, 0.72, 1.49, 0.31, 0.4, 0.41, 0.28, 0.29, 0.78, 0.34, 0.13], "other_optical_frequencies_cm-1": [123, 169, 180, 191, 222, 229, 246, 284, 319, 331, 388, 461, 508, 564, 615, 664, 852, 968], "highest_polar_longitudinal_frequency_cm-1": 871}, "structure": {"cell": {"a": 5.289, "b": 5.408, "c": 6.408, "alpha": 70.84, "beta": 78.31, "gamma": 83.44}, "sites": [["Ca", "2i", 0.2029, 0.4249, 0.235], ["Nb", "2i", 0.2723, 0.0827, 0.8496], ["O", "2i", 0.0158, 0.8058, 0.9269], ["O", "2i", 0.1766, 0.3476, 0.6175], ["O", "2i", 0.4873, 0.0544, 0.3848], ["O", "2i", 0.4966, 0.7532, 0.041]], "relaxed_in": "r²SCAN", "starting_structure": "a calculated one from the Alexandria database"}, "ground_state": {"method": "r²SCAN", "program": "dft", "energy_above_hull_meV_per_atom": 67, "magnetic_order": "none"}, "notes_on_the_results": {"notes": ["Of the 6.95 that the ions add to the mean permittivity, 1.49 comes from the vibration at 319 cm⁻¹ (kinetic energy 69% O and 24% Nb), 0.78 from that at 535 cm⁻¹ (74% O and 26% Nb) and 0.72 from that at 275 cm⁻¹ (53% O and 45% Ca). The lowest vibration that adds 0.1 or more is at 125 cm⁻¹ (95% O), and adds 0.20. The polar vibrations' mean frequency, weighted by what each adds and taken over inverse squares, is 276 cm⁻¹.", "The lowest optical vibration's kinetic energy is 49% O, 33% Nb and 19% Ca, and the highest one's 100% O.", "The structure's symmetry forbids piezoelectricity."]}, "run_times": {"this_property": ["r²SCAN DFPT Γ-point phonons, permittivity and Born charges with their ground state (12 atoms, 60 k-points, further k-points of its own for the field's response): 22 s on 16 vCPUs (AMD EPYC)."]}}